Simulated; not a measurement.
{"material": "amorphous Mg₅₀Si₅₀ oxide", "family": "silicate glasses and oxynitrides", "design": {"base": "Si", "second": "Mg", "second_percent": 50, "third": null, "third_percent": 0, "fourth": null, "fourth_percent": 0, "nitrogen": 0}, "nominal_atomic_percent": {"Mg": 20.0, "O": 60.0, "Si": 20.0}, "method": "One cell of this glass, which learned potentials quenched from the melt and DFT then relaxed. One cell's values scatter about the glass's. Springs kept the hot anions from pairing. So fast a quench leaves more disorder than a real glass has, and the composition may really crystallise or unmix. VASP then calculated the cells in r²SCAN+rVV10 at one k-point, without spin. A cell counts as relaxed if no force is over 0.15 eV/Å. A learned potential proposes how the ions follow a strain or a field, and directions in which it slides are pinned. That can leave one cell's modulus a fifth too high. The moduli are Voigt's averages, an upper bound. Neighbours are counted within 1.32 times the cation's usual distance to its three nearest anions, and their means are over the cations. The mean bond length averages each kind of bond's median. The formation energy is from the elements' crystals and molecules, whose runs had their own cutoff and k-meshes, with no correction. The electrons' responses are plain r²SCAN's. The spectrum is of independent electrons on a finer mesh, with the empty bands raised by HSE06's shift. Tauc's line is fitted where α is 30,000 to 200,000 per cm, and no gap is given where it ends well below the cells' lowest transitions. The index is at 633 nm, from ε∞ in a finite field, with that spectrum's dispersion.", "check_against_measurements": {"summary": "Against measurements on dense films and bulk glasses of oxides and oxynitrides, this method's mean error, and its root-mean-square error in a change, were: density 1% low and 5% (45 cases); Young's modulus 18% low and 21% (29 cases); index 1% high and 3% (34 cases); dielectric constant κ 3% low and 37% (76 cases); Tauc gap 13% low and 23% (31 cases, and 1 with no value). Over amorphous materials of all sorts, they were 1% high and 2% for 50 bond lengths, and 1% high and 13% for 53 coordination numbers. No formation energy or thermal conductivity was compared.", "properties": {"density": {"bar": "met", "least_change_taken_as_resolved": "12%"}, "Young's modulus": {"bar": "missed, with an error in a change of 21% (23% among films), against a bar of 11% and 64% for predicting no change", "least_change_taken_as_resolved": "26%"}, "refractive index": {"bar": "missed, with an error in a change of 4.1% among films, against a bar of 3.5% and 19% for predicting no change", "least_change_taken_as_resolved": "7%"}, "dielectric constant κ": {"bar": "missed, with an error in a change of 37% (45% among films), against a bar of 15% and 90% for predicting no change", "least_change_taken_as_resolved": "57%"}, "Tauc gap": {"bar": "missed, with an error in a change of 23%, against a bar of 9% and 39% for predicting no change", "least_change_taken_as_resolved": "26%"}, "mean bond length": {"bar": "missed, with an error in a change of 2.7% among films, against a bar of 2% and 22% for predicting no change", "least_change_taken_as_resolved": "4%"}, "mean coordination number": {"bar": "missed, with an error in a change of 13% (15% among films), against a bar of 10% and 69% for predicting no change", "least_change_taken_as_resolved": "17%"}}}, "atoms_in_the_cell": {"Mg": 20, "O": 60, "Si": 20}, "density_g_per_cm3": 2.695, "youngs_modulus_gpa": 83.252, "mean_coordination": 4.375, "mean_bond_length_angstrom": 1.841, "formation_energy_ev_per_atom": -2.988, "static_dielectric_constant": 7.001, "refractive_index": 1.572, "tauc_gap_ev": 5.915, "bulk_modulus_gpa": 71.592, "shear_modulus_gpa": 31.868, "electronic_dielectric_constant": 2.437, "hse06_gap_between_levels_at_gamma_ev": 5.597, "failures": [], "structure_from_the_learned_potential": {"cubic_cell_side_angstrom": 10.761, "positions_angstrom": {"Mg": [[8.293, 0.26, 9.344], [8.068, 5.965, 0.227], [2.98, 0.466, 3.803], [8.789, 5.744, 5.193], [3.018, 4.794, 0.137], [0.236, 4.363, 7.356], [2.325, 7.887, 9.668], [3.573, 3.381, 5.722], [5.49, 9.565, 5.469], [5.508, 1.485, 7.074], [5.506, 9.982, 10.406], [6.455, 5.133, 7.959], [9.839, 3.124, 0.137], [5.651, 3.937, 1.677], [9.343, 2.809, 4.827], [4.39, 2.638, 9.527], [10.28, 6.417, 2.168], [0.411, 10.746, 9.923], [4.657, 7.926, 7.655], [6.96, 1.501, 1.393]], "O": [[5.249, 5.4, 4.123], [4.704, 0.711, 9.084], [2.367, 0.85, 1.791], [4.305, 10.002, 1.083], [0.292, 3.657, 4.519], [9.422, 0.852, 5.718], [4.662, 5.215, 6.693], [10.557, 9.443, 4.204], [4.92, 0.243, 4.237], [3.086, 6.86, 8.06], [8.299, 2.156, 9.869], [2.235, 4.433, 7.07], [8.738, 7.881, 8.14], [7.175, 10.456, 0.712], [3.663, 7.187, 3.275], [0.043, 8.744, 6.743], [8.424, 4.237, 3.975], [6.837, 0.109, 6.425], [8.881, 8.944, 2.146], [1.5, 3.293, 2.123], [7.082, 5.652, 6.114], [2.162, 10.742, 8.284], [5.416, 2.597, 5.38], [8.033, 9.475, 4.628], [9.424, 3.085, 6.898], [0.431, 7.238, 8.811], [5.33, 7.628, 5.743], [0.848, 1.925, 6.986], [1.771, 6.207, 10.624], [6.246, 7.086, 8.54], [7.622, 7.964, 10.668], [9.897, 0.583, 8.325], [4.296, 9.842, 6.976], [6.176, 2.968, 8.268], [10.089, 6.091, 6.685], [9.211, 7.11, 3.857], [4.096, 5.044, 1.748], [0.51, 1.75, 0.138], [7.261, 4.988, 1.725], [9.484, 9.899, 10.482], [7.435, 1.287, 4.195], [2.729, 4.738, 4.035], [5.631, 2.28, 2.666], [1.771, 9.55, 0.104], [2.451, 9.457, 2.825], [5.974, 2.814, 0.068], [3.99, 8.981, 9.319], [9.807, 4.615, 1.631], [7.518, 4.712, 9.593], [1.141, 7.126, 2.61], [1.947, 8.152, 4.977], [3.997, 4.608, 9.139], [8.49, 2.549, 1.837], [6.897, 9.667, 8.92], [1.724, 10.632, 5.643], [2.94, 2.821, 0.04], [10.694, 4.599, 9.433], [2.551, 2.264, 4.358], [3.456, 1.741, 6.914], [9.895, 6.695, 0.231]], "Si": [[8.471, 4.078, 2.369], [1.822, 2.17, 0.981], [0.262, 6.072, 10.033], [2.755, 10.058, 1.28], [9.179, 8.701, 3.722], [5.632, 6.058, 5.566], [0.846, 9.228, 5.433], [10.01, 1.604, 7.124], [2.094, 0.918, 6.896], [3.781, 10.311, 8.426], [2.227, 7.917, 3.377], [10.185, 7.449, 7.541], [5.77, 1.655, 4.133], [1.656, 3.468, 3.745], [8.35, 9.317, 0.673], [3.358, 5.307, 7.811], [3.882, 5.597, 3.238], [7.373, 8.138, 8.975], [7.065, 3.156, 9.634], [7.96, 0.208, 5.303]]}}, "structure_relaxed_by_dft": {"cubic_cell_side_angstrom": 10.735, "positions_angstrom": {"Mg": [[8.267, 0.25, 9.292], [8.049, 5.95, 0.231], [2.967, 0.482, 3.796], [8.788, 5.71, 5.179], [3.014, 4.785, 0.13], [0.244, 4.35, 7.328], [2.315, 7.874, 9.643], [3.575, 3.388, 5.72], [5.463, 9.536, 5.449], [5.493, 1.484, 7.06], [5.484, 9.944, 10.386], [6.454, 5.108, 7.93], [9.814, 3.111, 0.121], [5.633, 3.922, 1.666], [9.319, 2.784, 4.803], [4.371, 2.635, 9.485], [10.272, 6.386, 2.171], [0.402, 10.715, 9.898], [4.648, 7.911, 7.639], [6.922, 1.482, 1.392]], "O": [[5.247, 5.383, 4.108], [4.699, 0.71, 9.07], [2.371, 0.853, 1.793], [4.302, 9.957, 1.103], [0.281, 3.666, 4.517], [9.41, 0.845, 5.699], [4.658, 5.2, 6.677], [10.54, 9.425, 4.183], [4.9, 0.25, 4.24], [3.072, 6.858, 8.033], [8.287, 2.142, 9.815], [2.229, 4.429, 7.038], [8.707, 7.851, 8.115], [7.148, 10.428, 0.702], [3.678, 7.193, 3.264], [0.026, 8.738, 6.729], [8.399, 4.211, 3.965], [6.823, 0.117, 6.425], [8.852, 8.936, 2.145], [1.497, 3.293, 2.121], [7.082, 5.633, 6.098], [2.149, 10.723, 8.273], [5.408, 2.602, 5.374], [8.018, 9.436, 4.631], [9.382, 3.083, 6.88], [0.428, 7.232, 8.797], [5.323, 7.608, 5.734], [0.844, 1.944, 6.967], [1.772, 6.198, 10.607], [6.215, 7.046, 8.525], [7.595, 7.936, 10.644], [9.884, 0.573, 8.299], [4.275, 9.82, 6.956], [6.153, 2.971, 8.236], [10.079, 6.075, 6.665], [9.2, 7.081, 3.842], [4.089, 5.039, 1.736], [0.509, 1.741, 0.137], [7.242, 4.97, 1.716], [9.456, 9.868, 10.442], [7.418, 1.274, 4.183], [2.72, 4.752, 4.023], [5.606, 2.276, 2.658], [1.762, 9.526, 0.11], [2.434, 9.445, 2.839], [5.961, 2.801, 0.059], [3.982, 8.956, 9.305], [9.79, 4.593, 1.621], [7.512, 4.701, 9.569], [1.159, 7.093, 2.61], [1.942, 8.122, 4.986], [3.983, 4.602, 9.115], [8.46, 2.526, 1.817], [6.865, 9.632, 8.888], [1.715, 10.62, 5.633], [2.941, 2.815, 0.04], [10.671, 4.59, 9.409], [2.55, 2.277, 4.359], [3.453, 1.759, 6.923], [9.87, 6.689, 0.244]], "Si": [[8.449, 4.054, 2.359], [1.819, 2.168, 0.981], [0.264, 6.063, 10.016], [2.748, 10.031, 1.29], [9.161, 8.674, 3.712], [5.629, 6.037, 5.553], [0.843, 9.214, 5.425], [9.984, 1.606, 7.106], [2.089, 0.933, 6.886], [3.769, 10.289, 8.412], [2.23, 7.901, 3.384], [10.16, 7.434, 7.523], [5.756, 1.657, 4.127], [1.651, 3.479, 3.743], [8.327, 9.291, 0.666], [3.348, 5.304, 7.786], [3.881, 5.598, 3.225], [7.344, 8.103, 8.951], [7.051, 3.144, 9.602], [7.944, 0.198, 5.298]]}}, "run_times": ["melt and quench on the learned potential PET-MAD-S 1.6, 6 runs (100 atoms): 4,687 to 4,947 s each on 4 vCPUs (AMD EPYC).", "r²SCAN+rVV10 relaxation in VASP, 6 runs (100 atoms): 198 to 355 s each on 16 vCPUs (AMD EPYC, Intel Xeon).", "r²SCAN response to a field in VASP, 4 runs (100 atoms): 458 to 1,205 s each on 16 vCPUs (AMD EPYC, Intel Xeon).", "r²SCAN+rVV10 force constants in VASP, 4 runs (100 atoms): 346 to 596 s each on 16 vCPUs (AMD EPYC, Intel Xeon).", "r²SCAN+rVV10 elastic constants in VASP, 6 runs (100 atoms): 401 to 882 s each on 16 vCPUs (AMD EPYC, Intel Xeon).", "HSE06 levels in VASP, 4 runs (100 atoms): 88 to 197 s each on 16 vCPUs (AMD EPYC, Intel Xeon).", "r²SCAN optical spectrum in VASP, 4 runs (100 atoms): 349 to 568 s each on 16 vCPUs (AMD EPYC, Intel Xeon)."]}